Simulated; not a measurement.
{"formula": "Na2Cd(SO4)2·4H2O", "space_group": "P2_1/c", "property": "band gap under pressure", "method": {"name": "r²SCAN, from cells of slightly less and more volume with the shape and atoms relaxed, at 0 K", "program": "dft", "known_error": "In our tests of r²SCAN on nine mostly stiff crystals without moments, the gap's dE/d ln V was on average 1.0 eV from the measured one and its dE/dP 7 meV per GPa, though a soft crystal's error per GPa can be many times that."}, "notes": ["The remaining notes are on the crystal's structure and ground state.", "The gap in r²SCAN is typically 20 to 30% too narrow, by our tests."], "structure": {"cell": {"a": 5.519, "b": 8.395, "c": 11.275, "beta": 98.44}, "sites": [["Na", "4e", 0.1207, 0.0754, 0.3667], ["Cd", "2a", 0, 0, 0], ["H", "4e", 0.22, 0.6488, 0.332], ["H", "4e", 0.2412, 0.0367, 0.806], ["H", "4e", 0.2515, 0.7133, 0.0148], ["H", "4e", 0.3421, 0.7105, 0.6381], ["S", "4e", 0.3834, 0.2091, 0.6374], ["O", "4e", 0.127, 0.549, 0.3204], ["O", "4e", 0.193, 0.7301, 0.5811], ["O", "4e", 0.2109, 0.092, 0.5766], ["O", "4e", 0.3442, 0.1319, 0.0808], ["O", "4e", 0.3558, 0.2193, 0.7672], ["O", "4e", 0.3578, 0.6623, 0.8699]], "relaxed_in": "r²SCAN", "starting_structure": "a measured one from the Crystallography Open Database"}, "values": {"gap_slope_with_pressure_meV_per_GPa": 105, "gap_slope_with_log_volume_eV": -3.69, "least_direct_gap_slope_with_log_volume_eV": -3.89, "hydrostatic_bulk_modulus_GPa": 35.2}, "ground_state": {"method": "r²SCAN", "program": "dft", "energy_above_hull_meV_per_atom": 1, "band_gap_eV": 5.1, "magnetic_order": "none"}, "notes_on_the_results": {"notes": ["With 2% less and more volume (steps of 0.02 in ln V), and the shape and atoms relaxed, the pressure changes by +0.75 and −0.66 GPa, which is a bulk modulus of 35.2 GPa. Each 1% of volume changes a by 0.30%, b by 0.42% and c by 0.29%, and the angles too.", "The r²SCAN gap changes by +75 meV when squeezed and by −73 meV when stretched, so dE/d ln V is −3.69 eV and dE/dP is 104.9 meV per GPa.", "The least direct gap changes by +78 meV when squeezed and by −78 meV when stretched, so its dE/d ln V is −3.89 eV and its dE/dP is 110.5 meV per GPa."]}, "run_times": {"this_property": ["r²SCAN relaxation in a fixed cell, 7 runs (50 atoms, 84 k-points): from 25 s (3 steps) to 74 s (2 steps) on 16 vCPUs, summing to 5.7 min.", "r²SCAN single point with band energies, 3 runs (50 atoms, bands at 28 k-points): from 13 s to 16 s (both of those: 16 k-points) on 16 vCPUs (AMD EPYC), summing to 44 s.", "Together these used 1.7 vCPU-hours."]}}